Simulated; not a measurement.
{"formula": "CuMnAsO6", "space_group": "P-31c", "property": "relaxed structure and formation energy", "method": {"name": "r²SCAN+U (U = 1.7 eV on Mn)", "program": "dft", "known_error": "On oxides and halides with a U in our tests, it missed measured formation enthalpies by 0.03 eV per atom and volumes by 1% on average. Its competing phases and elements may have used any of our builds. Put on one zero, their energies agreed within 0.13 meV per atom in nine of ten, but about one magnetic run in fifty ended in another state."}, "notes": ["A learned potential took the relaxation's first steps, and DFT finished it. No distortion of lower symmetry was looked for, except any that an order of spins or orbitals brings, so the crystal may be unstable against one.", "The hull is built from a list of measured and predicted phases of these elements, in the same method. Most of those were relaxed by a learned potential and then loosely by DFT, which in a few left the potential's cell as it was.", "The energies of the metals with a U, and of O₂, F₂ and Cl₂, each have a shift that is fitted to measured formation enthalpies.", "The formation energy is relative to fcc Cu, Mn's fitted energy, black As (not its usual form) and O₂'s fitted energy.", "Our list of phases has no other structure of this formula, so none was compared.", "r²SCAN binds monovalent Cu in oxides too weakly against divalent Cu and the metal, by about 0.1 eV for each Cu atom in our test against measurement. So it makes Cu₂O unstable against CuO and Cu, though the real one is stable.", "r²SCAN+U can choose the wrong magnetic order, or give one to a crystal that really has none."], "caution": "Some of these results are doubtful; see the notes after them.", "values": {"formation_energy_eV_per_atom": -1.282, "energy_above_hull_meV_per_atom": 66, "band_gap_eV": 0.0, "states_at_fermi_level_per_eV_per_atom": 0.24, "unenhanced_sommerfeld_coefficient_mJ_per_K2_per_mol_of_atoms": 0.55, "density_g_per_cm3": 5.65, "volume_Å3_per_atom": 9.46, "magnetic_order": "ferrimagnetic", "kind_of_order_is_decided_in_this_method": true, "net_moment_μB_per_formula_unit": 1.0, "dimensions_of_bonding": 3, "is_polar": false, "nearest_neighbours_Å": {"As–O": 1.83, "Mn–O": 1.87, "Cu–O": 2.04}, "neighbours": {"Cu": "6 O at 2.04 Å [CuO₆ octahedron]", "Mn": "6 O at 1.87 Å [MnO₆ octahedron, angles 82 to 93°]", "As": "6 O at 1.83 Å [AsO₆ octahedron, angles 85 to 92°]", "O": "1 As at 1.83 Å, 1 Mn at 1.87 Å and 1 Cu at 2.04 Å"}, "shortest_distances_of_other_pairs_Å": {"Cu–Mn": 3.5}, "lowest_mixture_of_other_formulas": [{"formula": "Cu3(AsO4)2", "space_group": "P2_1/c", "share_of_atoms": 0.361, "formation_energy_eV_per_atom": -1.168, "structure_is_from": "the Materials Project"}, {"formula": "MnO2", "space_group": "P4_2/mnm", "share_of_atoms": 0.333, "formation_energy_eV_per_atom": -1.836, "structure_is_from": "the Materials Project"}, {"formula": "CuAs2O6", "space_group": "C2/m", "share_of_atoms": 0.25, "formation_energy_eV_per_atom": -1.256, "structure_is_from": "Alexandria"}, {"formula": "O2", "share_of_atoms": 0.056}], "energy_above_that_mixture_meV_per_atom": 66}, "structure": {"cell": {"a": 4.793, "c": 8.555}, "sites": [["Cu", "2b", 0, 0, 0], ["Mn", "2c", "1/3", "2/3", 0.25], ["As", "2d", "2/3", "1/3", 0.25], ["O", "12i", 0.0079, 0.3594, 0.6314]], "relaxed_in": "r²SCAN+U (U = 1.7 eV on Mn)", "before_relaxation": {"source": "a calculated one from the Alexandria database", "space_group": "P-31c", "cell": {"a": 4.916, "c": 8.636}, "sites": [["Cu", "2b", 0, 0, 0], ["Mn", "2c", "1/3", "2/3", 0.25], ["As", "2d", "2/3", "1/3", 0.25], ["O", "12i", 0.0088, 0.3581, 0.6324]]}}, "notes_on_the_results": {"notes": ["The states at the Fermi level are averaged over about 0.1 eV. Its bands overlap so little that this average may be what gives it most of them, so they and the Sommerfeld coefficient are only rough.", "Through its 6 O, Cu shares corners with 6 Mn and 6 As. Through its 6 O, Mn shares edges with 3 As, and corners with 6 Cu. Through its 6 O, As shares edges with 3 Mn, and corners with 6 Cu.", "The Cu and Mn ions lie on a symmetry axis and, by a rough count from the net moment, may have their d level partly filled, and no run started from a Jahn–Teller distortion that alternates from ion to ion. So r²SCAN+U could have missed a gap that needs such a distortion, or an order of the orbitals or charges.", "Occupations of the d shells' natural orbitals, out of 1 for each spin, with U = 1.7 eV on Mn: Mn, majority 0.99, 0.97 × 2, 0.49 × 2 and minority 0.34 × 2, 0.14 × 2, 0.13.", "The electrons with a U may settle in several states, and this is the lowest that a search found in this cell.", "It has no gap, as the valence and conduction bands overlap, by at least 0.04 eV.", "The crystal comes out as a metal with its U, which suits insulators: a U favours moments, and an order of charges or orbitals that would open a gap can be missed."]}, "run_times": {"relaxation_and_ground_state": ["The learned potential PET-OMat, first guess at the structure, which DFT may not use (18 atoms): 9 s on 4 vCPUs (AMD EPYC).", "r²SCAN+U single point, 17 runs (18 atoms): from 11 s to 41 s (both of those: 75 k-points, spin-polarised) on 4 vCPUs (AMD EPYC), summing to 6.0 min.", "r²SCAN+U single point, 14 runs (spin-polarised): from 9 s (18 atoms, 196 k-points, light settings) to 67 s (36 atoms, 300 k-points) on 16 vCPUs (AMD EPYC), summing to 5.7 min.", "r²SCAN+U search for the lowest filling of the orbitals, 2 runs (18 atoms, 18 k-points, spin-polarised, light settings): 11 to 70 s each on 4 vCPUs (AMD EPYC).", "r²SCAN+U relaxation, 3 runs (spin-polarised, 6 steps): from 26 s (18 atoms, 320 k-points) to 65 s (36 atoms, 128 k-points) on 16 vCPUs (AMD EPYC), summing to 2.0 min.", "r²SCAN+U single point with band energies, 4 runs (18 atoms, 600 k-points, spin-polarised): from 20 s (bands at 14 k-points) to 45 s (bands at 476 k-points) on 16 vCPUs (AMD EPYC), summing to 2.1 min.", "Together these used 3.1 vCPU-hours."]}}